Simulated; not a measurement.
{"what": "One He atom of 8 eV hits bare W(100), along the normal, as an ion from a plasma would", "aimed_at": "point 28 of an evenly scattered sequence", "series": "Other records change one of the energy, the projectile, the angle, the aim and the surface.", "method": "Born–Oppenheimer dynamics on r²SCAN forces from plane-wave PAW DFT in VASP, at a cutoff of 400 eV, with the PAW files W_sv_GW and He_GW, one k-point off Γ, Gaussian smearing of 0.2 eV and no dipole correction. Our script moved the atoms by velocity Verlet, with a varying time step. The slab was relaxed in r²SCAN, to forces of 0.04 eV/Å, and starts at rest, with no thermal or zero-point motion. The He arrives as a neutral atom with 8 eV far from the surface, and stands for an ion that has been neutralised on its way in. The atoms at the slab's back are on weak springs, with friction and a mass of at least 16 daltons, so that they take up the shock as a deep solid would. Atoms over 3.6 Å to the side of the first contact have a weaker friction, which takes up what would have spread sideways, unless the projectile has touched them or they're off their sites. Spin-polarised states are tried as atoms come loose, but only for H and for those with two or more unpaired electrons when free, and not always for fast ones, which can be taken out from 1 Å beyond a bond's length. If a trial's state is lower, and the atom or group that gains the moment is loose, that gets the difference back as motion, having been pulled back by too high a state. Otherwise the difference is lost. Whatever comes clear of the slab is taken out of the cell, and its energy is corrected for the rest of its way by calculating it and the slab apart. The run ends 60 fs after the last atom had 1 eV or was on its way out, or at a limit of time or steps. It goes on for up to 510 fs after the hardest collision while a halogen, or a projectile heavier than He, is driven in and most of the energy is potential, since it may then rebound. If a bond has changed, an atom other than H is over 2 Å from its place, or the slab has gained or lost an atom, it's then relaxed with its back held, which is a sudden quench.", "surface": "The slab was cut from the bulk crystal, with 7 atomic layers. The lowest 2 are held at the bulk's places. The cell is narrower than the usual one, in which the electrons converged too slowly. That should matter little, since He of this energy hardly moves W. For this impact it was thickened by 1.6 Å of its crystal. The cell is W₆₄, over 80 Å², and 11.1 Å thick. Here only 8 atoms count as its back, and the rest are free. In r²SCAN its top layer relaxed into the c(2×2) zigzag, with its atoms 0.28 Å to either side of their ideal places.", "known_errors": "This is one trajectory, and no yield or mean. The first collision changes smoothly with the aim and the energy, but what leaves and what damage stays can change wholly with a shift of a few tenths of an Å, as a real surface's vibrations would bring. The surface is undamaged, where one under a plasma is soon disordered. The electrons stay in their ground state, so an ion's neutralisation energy and any heating of the electrons are left out. The usual cells' sizes and frictions were tested with the learned potential NEP89 and a ZBL repulsion, on 780 impacts of Ar at 25 to 75 eV on 13 surfaces, against cells of about 800 to 1,500 atoms, which for the amorphous ones were wider but no deeper. The projectile's fate was the same in 97%, and the energy that it kept differed by a mean 0.4% of the impact's. Where either cell lost an atom off its top, both lost as many in about 70%. The counts of broken bonds differed by 28% of their mean. In r²SCAN this method passed our check against measured scattering and trapping of noble gases on Pt and W, which doesn't test damage or sputtering. For Xe of 4 to 14 eV on Pt(111), the 89 of 96 trajectories that left at the measured angles lost a mean 47% of their energy, against 53% measured at 800 K (Rettner, Barker and Bethune, Phys. Rev. Lett. 67, 2183 (1991), read off a later replot). Their mean error was 11% of the loss, and 34% of its larger changes, of which 94% had the right sign. That met the mark that we had set beforehand. Of He atoms of 8, 15 and 25 eV on W(100), in a narrower cell of 64 atoms with the c(2×2) reconstruction, 0 of 32, 4 of 32, 9 of 32 weren't reflected, which a thin slab and a short run overstate, against 1%, 6%, 20% measured (van Gorkum and Kornelsen, Radiat. Eff. 52, 25 (1980)). That met the mark that we had set beforehand.", "depths": "Depths count down from the host's top, which is the highest atom of its own elements in the slab at rest, outside any loose molecule, and are negative above that. Bonds are judged by distance.", "first_atoms_near_the_line_of_flight_in_r²SCAN": [{"atom": "W", "depth_Å": 0.0, "off_the_line_by_Å": 0.7, "bonded_to": "9 W", "its_shortest_bond_Å": 2.49, "Bader_charge_e": -0.11}, {"atom": "W", "depth_Å": 1.5, "off_the_line_by_Å": 1.64, "bonded_to": "13 W", "its_shortest_bond_Å": 2.49, "Bader_charge_e": 0.07}, {"atom": "W", "depth_Å": 3.1, "off_the_line_by_Å": 0.61, "bonded_to": "14 W", "its_shortest_bond_Å": 2.71, "Bader_charge_e": 0.02}, {"atom": "W", "depth_Å": 4.66, "off_the_line_by_Å": 1.63, "bonded_to": "14 W", "its_shortest_bond_Å": 2.72, "Bader_charge_e": 0.03}], "outcome_in_r²SCAN": "The He is reflected, and keeps 7.66 eV (95.7% of its energy). Nothing else leaves within 113 fs. No bond is left broken or new.", "the_trajectory_in_r²SCAN": {"fs": 113, "steps": 86, "the_projectile's_greatest_depth_Å": -0.98, "its_closest_approaches_Å": {"W": 1.29}, "what_came_clear": [{"what": "He", "through": "the top", "clear_after_fs": 50, "kinetic_energy_far_away_eV": 7.66, "degrees_from_the_normal": 60, "turned_by_degrees": 120, "cost_of_the_rest_of_its_way_when_taken_out_eV": -0.02}], "greatest_kinetic_energy_of_one_of_the_slab's_atoms_eV": {"W": {"in_the_trajectory": 0.34, "from_a_head-on_collision_of_two_free_atoms": 0.67}}, "where_the_energy_is_at_the_end_eV": {"the_motion_of_all_that_left": 7.66, "the_motion_of_all_that_stayed": 0.13, "potential_energy": 0.22, "taken_up_by_friction": 0.02, "lost_by_the_total's_error": -0.03}, "some_steps": {"columns": ["fs", "the projectile's depth, Å", "its kinetic energy, eV", "its nearest atom, Å", "the slab's kinetic energy, eV", "the potential energy, eV"], "rows": [[0.7, -3.42, 7.98, "W 3.49", 0.0, 0.02], [4.0, -2.77, 7.91, "W 2.86", 0.0, 0.09], [7.3, -2.12, 7.77, "W 2.23", 0.0, 0.24], [10.7, -1.47, 6.75, "W 1.63", 0.0, 1.24], [13.8, -1.04, 2.07, "W 1.29", 0.07, 5.95], [15.9, -0.98, 4.03, "W 1.40", 0.25, 3.73], [19.8, -1.16, 6.58, "W 2.03", 0.35, 1.11], [23.5, -1.38, 6.8, "W 2.19", 0.34, 0.9], [30.5, -1.93, 7.34, "W 2.28", 0.32, 0.4], [37.4, -2.53, 7.48, "W 3.03", 0.26, 0.3], [40.8, -2.85, 7.55, "W 3.33", 0.23, 0.26], [47.6, -3.49, 7.63, "W 3.75", 0.18, 0.22], [88.6, null, null, null, 0.14, 0.23]]}}, "the_hardest_collision": {"about": "The step with the greatest force on the projectile, before anything had left. Its potential energy counts from the slab at rest and the projectile far away, and is a single point in each method on r²SCAN's structures. ", "fs": 13.8, "depth_Å": -1.04, "nearest_atom": "W", "distance_Å": 1.29, "r²SCAN_force_eV_per_Å": 27.2, "the_projectile's_kinetic_energy_eV": 2.07, "potential_energy_eV": {"r²SCAN": 5.95, "r²SCAN+rVV10": 5.91, "PBEsol": 5.65, "RPBE": 6.29}, "the_methods'_spread": "0.64 eV, which is 8% of the impact's energy"}, "starting_structure": {"about": "36 atoms at and beneath the first contact, relaxed in r²SCAN. All places are in Cartesian Å, with x and y from the aim, and z from the host's top. The line of flight crosses x = y = 0 at z = 2.00.", "cell": [[0.0, 8.942, 0.0], [-8.942, -4.471, 0.0], [0.0, 0.0, 25.1]], "atoms": ["W 0.61 -0.33 0.00", "W -1.65 -2.01 0.00", "W -1.65 2.46 0.00", "W 2.82 -2.01 0.00", "W 2.82 2.47 0.00", "W -3.86 -0.33 0.00", "W 0.61 4.14 0.00", "W 5.08 -0.33 0.00", "W -1.64 -0.01 -1.50", "W 0.60 2.15 -1.50", "W 0.60 -2.32 -1.50", "W 2.83 -0.01 -1.50", "W -3.87 2.15 -1.50", "W -3.87 -2.32 -1.50", "W -1.64 4.46 -1.50", "W 2.84 4.46 -1.50", "W 0.61 -0.06 -3.10", "W -1.63 2.20 -3.10", "W -1.63 -2.27 -3.10", "W 2.84 2.20 -3.10", "W 2.84 -2.27 -3.10", "W -3.86 -0.06 -3.10", "W 0.61 4.41 -3.10", "W 5.08 -0.06 -3.10", "W -1.63 -0.04 -4.66", "W 0.61 2.19 -4.66", "W 0.61 -2.28 -4.66", "W 2.84 -0.04 -4.66", "W -3.86 2.19 -4.66", "W -3.86 -2.28 -4.66", "W -1.63 4.43 -4.66", "W 2.84 4.43 -4.66", "W 0.61 -0.05 -6.27", "W -1.62 2.19 -6.27", "W -1.62 -2.28 -6.27", "W 2.85 2.19 -6.27"]}, "run_times": ["r²SCAN relaxation in VASP, 3 runs (64 atoms): 2,251 to 3,655 s each on 32 vCPUs (AMD EPYC).", "single points of a free atom or molecule in VASP, in several spin states (r²SCAN) (1 atoms): 33 s on 16 vCPUs (AMD EPYC).", "a leg of a r²SCAN trajectory in VASP (65 atoms): 6,368 s on 32 vCPUs (AMD EPYC).", "single points in VASP (r²SCAN, r²SCAN+rVV10, PBEsol, RPBE), 2 runs (64 to 65 atoms): 1,292 to 1,357 s each on 32 vCPUs (AMD EPYC, Intel Xeon).", "single points of a free atom or molecule in VASP, in several spin states (r²SCAN, r²SCAN+rVV10, PBEsol, RPBE) (1 atoms): 79 s on 16 vCPUs (AMD EPYC).", "r²SCAN single point in VASP, with Bader's charges by critic2 (64 atoms): 726 s on 32 vCPUs (Intel Xeon)."]}